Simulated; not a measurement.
{"title": "Selective deposition: HfCl₄ [hafnium tetrachloride] on a layer of the inhibitor BuCHCH₂ [1-hexene] on bare Ru(0001)", "layer": {"each_molecule_binds_by": "BuCHCH₂ → C₆H₁₁* + ½ H₂", "molecules_in_the_full_cell": 7, "molecules_per_nm2": 4.4, "note": "The layer is taken as given here, whether or not it would form and last at a process's temperature."}, "notation": "A star marks what is bound to the surface, and an inhibitor's group is written as its formula in square brackets.", "series": [{"series": "Selective deposition: HfCl₄ [hafnium tetrachloride] on a layer of BuCHCH₂ [1-hexene] on each surface", "what_changes": "the surface"}, {"series": "Selective deposition: each precursor on a layer of BuCHCH₂ [1-hexene] on bare Ru(0001)", "what_changes": "the precursor"}, {"series": "Selective deposition: HfCl₄ [hafnium tetrachloride] on a layer of each inhibitor on bare Ru(0001)", "what_changes": "the inhibitor"}], "method": {"slab": "The slab was cut from the bulk crystal, with 4 atomic layers. The lowest 2 are held at the bulk's places. Its pattern was then repeated in a wider cell. Learned potentials proposed the layer's packing. For this record DFT relaxed all but the 50 held atoms of the slab's 219 (Ru₁₀₀C₄₂H₇₇), in a periodic cell of 13.49 by 13.49 Å at 120° (1.57 nm²) that is 30 Å high. Those atoms and that height are the full layer's.", "dft": "Plane-wave PAW DFT, with a cutoff of 510 eV (around which the plane waves fade out), a 2×2 mesh of k-points shifted from Γ by 0.5 and 0.5 of a step, Gaussian smearing of 0.2 eV and a dipole correction. Each gas is one molecule in a box, at the same cutoff. Structures were converged on r²SCAN+rVV10's own forces, to 0.05 eV/Å, or at worst 0.1, unless a doubt says otherwise, by our optimiser, in which a learned potential only chooses the next point. Each energy is then a single point with a search for lower electronic states, magnetic ones included. The values in optB88-vdW and rev-vdW-DF2 are such single points on r²SCAN+rVV10's structures, and not those methods' own minima or saddles.", "search": "The structures were proposed by the potential PET-MAD (PET-MAD-S 1.6, learned from r²SCAN without spin), with D3(BJ) added. For binding, the whole precursor was dropped on the layer from up to 26 starts, and the lowest were briefly annealed with the layer. A reaction's own start counts as bound too, unless the potential's way in to it has a hump that would hinder it. A lower start behind such a hump is noted, or listed as a reaction if it binds by over 1.8 eV. Each search's energies count from the lowest, in DFT, of a few forms of the layer alone, among them any lower one that it had itself made. These reactions were searched, unless a note says otherwise: the sort that is fastest on the clean face and up to two others, at the roomiest places that the layer leaves, and the likeliest of a few sorts of attack on the inhibitor. For each, the precursor was lowered into the layer from up to 26 starts, held with its bonds half made, and annealed. The lowest structures were climbed to saddles, or scanned along those bonds. Where the top was low, the precursor was also drawn back out by stages, to look for a higher point on its way in. DFT then converged the best path's top and its products, but didn't follow the path between them. A saddle has a negative curvature in DFT along the reacting bonds, and may have soft unstable motions besides. Where none was reached, the top is a structure that springs held, without the springs' energy, which can lie above or below the true saddle. Where the way in has a top too, the values are for the one whose free energy at 500 K is estimated to be higher, and each rate takes whichever is higher by its own method and temperature. A second learned potential also annealed some of the best structures, and its structure is used where DFT found that clearly lower. A lower pose or path, or another reaction altogether, may exist.", "states": "All of these are r²SCAN+rVV10's, unless a key names another method. An atom's number is its place in the cell, and a bonded neighbour is any atom within about 1.3 times the sum of the covalent radii, which at a saddle can be a mere contact. Energies count from the surface before the step, with any arriving gas far away. The dipole is the whole cell's, and is positive where its positive end is on top. The room above a site is the mean distance to the inhibitors' nearest heavy atom from points 1.5, 3 and 4.5 Å above it, each counted up to 6 Å. Positions are those of the precursor and the atoms that hold it, with the vacuum along +z.", "rates": "Rates are by transition-state theory, from each named method's energies on r²SCAN+rVV10's structures, with a value for each temperature. The spread is the range of the methods' logarithms. rev-vdW-DF2 and optB88-vdW are close kin, so their agreement shows little. Gases are ideal, with their translation, rigid rotation, symmetry number and spin. Vibrations from the clean face are r²SCAN+rVV10's harmonic ones for the same sort of state without the inhibitor, so they leave out any entropy that crowding takes. Estimated vibrations come from a rule of ours, which turns a gas's rigid motions into soft vibrations and is fitted to calculated ones, so their prefactors are only typical ones. On 919 calculated states, most of them outside that fit, it misses the free energy's thermal part by 12% on average (about 13-fold in a rate at 280 °C), and by far more with bulky ligands, so it's shifted to match a like calculated state where there is one. Every site is taken to cover 0.2 nm², to match the calculated one, to ignore its neighbours and to trap each molecule that strikes it while it's empty. Desorption follows from that by detailed balance. “At once” marks a constant over kT/h, about 10¹³ s⁻¹, where this theory fails and no spread is given. A reaction's rate is how fast an unreacted site is converted for good, if that were its only reaction. A product can fall back until its by-product leaves, or until a further step uses it up, which is assumed to take a second. Only the time that a site spends unreacted is counted, so a rate can exceed that step's. The rate includes the wait for a molecule, so it can't exceed the collisions, and methods that all reach that limit may still differ on the barrier. Tunnelling, other conformers and a weakly bound molecule's free gliding are left out, so the spread isn't the whole error. These are single steps on an ideal face, and not rates of growth."}, "known_errors": ["This method's transition states missed our check against measurements: r²SCAN+rVV10 put 18 of 19, mostly of small molecules on silicon and metals, lower against the gas than experiments do, and was off by 0.38 eV on average (76% of their mean size, or 3.7 decades in a rate at 250 °C), and rev-vdW-DF2 by 0.30 eV (59%). A second check judged r²SCAN+rVV10's mean errors by pass marks that we fixed beforehand. Its measurements are mostly of small molecules, and its desorptions mostly of weakly bound ones, near 200 K. The 55 free-energy barriers to desorption from metals were 22% off, mostly too high, which passes, but is no better than guessing one value for all (rev-vdW-DF2 was 30% off, mostly too low, and misses). Without Au and Ag r²SCAN+rVV10's error is 32%, which would miss. The 31 on bare oxides and graphite were 18% off, which passes (rev-vdW-DF2 was 29% off, and misses). The 20 prefactors of desorption were 1.5 decades off, mostly too high, which only just passes, but is no better than guessing one value for all. The 16 free-energy barriers to a first reaction on metals were 26% off, mostly too low, which misses (rev-vdW-DF2 was 26% off, mostly too low, and misses). The 14 free-energy barriers to a layer's decomposition on metals were 51% off, mostly too high, which misses, and is no better than guessing one value for all (rev-vdW-DF2 was 50% off, and misses). The worst was four times too high, in a perfect layer that left its fragments no free site, and 3 more layers gave no value. The 10 chances that a precursor reacts at a collision were 4.2 decades off, too high in 8, which misses, and is no better than guessing one value for all (rev-vdW-DF2 was 4.0 decades off, too high in 8, and misses). About half of those references are our estimates from the dose that saturates a face, whereas the calculation is for its best site. The 12 chances that H₂ or CH₄ reacts at a collision with a metal were 1.6 decades off, too high in 12, which passes (rev-vdW-DF2 was 1.0 decades off, too high in 10, and passes). The 43 full layers' densities were 27% off, which misses. On metals the outcome was right for 42 of 43 molecules that react on heating, and 18 of 27 that leave whole, which misses. Another 5 of its slowest cases hadn't ended. No rate was checked for a precursor of Mo, Ru or Hf, on a native oxide, or for any precursor on a layer.", "The layer is one packing in a small periodic cell, on an ideal slab, and a missing molecule repeats in every cell. A real layer has a range of gaps, and boundaries and dirt, and can spread aside to make room. A co-reactant can also change it, as by hydrolysing a silane's remaining ligands. So these numbers don't say whether a real film grows. No barrier in a layer has been checked against a measurement.", "Forty cases on layers were searched again, from another seed and with twice the effort. In r²SCAN+rVV10, 76 bound states moved by 0.06 eV on average (5% of the binding), and three were lower by 0.2 to 0.9 eV. 126 reactions' tops moved by 0.15 eV (13% of their mean distance from the gas's level): 12 were lower by 0.2 to 1.3 eV, and 14 higher by 0.2 to 1.0. So the fastest rate at 250 °C moved over a hundredfold on 17 of 75 faces. Both searches share their potentials and their rules for sites, and can miss the same path.", "Outside the rates, energies are electronic ones, extrapolated to no smearing, with no zero-point, thermal or entropy terms and no spin–orbit coupling. They hold for this slab and coverage, and the slab's size wasn't varied for this case.", "These are calculated steps on ideal slabs, and no forecast of whether or where a film grows, even where the methods agree. A rule that we built on such steps called 22 of 50 published cases of selective deposition rightly (44%), where always saying “no selectivity” gets 25."], "on_the_full_layer": {"the_layer_alone": {"room_above_the_roomiest_site_Å": 2.7, "work_function_eV": 3.59, "dipole_e_Å": 1.34}, "binding": {"value": {"quantity": "adsorption energy of the whole precursor, which is negative where it binds", "eV": {"r²SCAN+rVV10": -0.51, "optB88-vdW": -0.68, "rev-vdW-DF2": -0.42}, "agreement": "The slab's 3 methods with dispersion agree on the sign, and span 0.26 eV, or 51% of r²SCAN+rVV10's value."}, "held_by": "no bond or hydrogen bond, going by distances", "shortest_distances_Å": {"its Hf to an inhibitor's H": 3.02}, "height_of_its_Hf_above_the_undisturbed_layer's_highest_heavy_atom_Å": 0.5, "bader_charge_of_the_bound_molecule_e": 0.01}, "reactions": [{"sort": "scission of its Hf–Cl bond", "equation": "HfCl₄ → HfCl₃* + Cl*"}], "not_searched": ["No attack on the inhibitor was searched, since none of the usual sorts suits it and this precursor."], "rates": {"celsius": [150, 250, 350], "gas_pressure_Pa": 10, "log10_collisions_with_a_site_per_second": [4.2, 4.1, 4.1], "the_whole_molecule": {"vibrations": "estimated", "entropy_of_adsorption_J_per_mol_K_at_250_C_and_1_bar": -164, "desorption": {"log10_prefactor_per_second_at_250_C": 16.5, "arrhenius_activation_energy_eV_at_250_C": {"r²SCAN+rVV10": 0.39, "optB88-vdW": 0.56}, "log10_rate_constant_per_second": {"r²SCAN+rVV10": [11.7, 12.7, "at once"], "rev-vdW-DF2": [12.8, "at once", "at once"], "optB88-vdW": [9.7, 11.0, 11.9], "spread": [3.1, null, null]}}, "log10_share_of_sites_taken_if_it_did_not_react": {"r²SCAN+rVV10": [-7.6, -8.6, -9.2], "rev-vdW-DF2": [-8.6, -9.4, -9.9], "optB88-vdW": [-5.6, -6.9, -7.8], "spread": [3.0, 2.5, 2.1]}}, "reactions": [{"equation": "HfCl₄ → HfCl₃* + Cl*"}]}}, "on_the_layer_with_one_molecule_missing": {"the_layer_alone": {"room_above_the_roomiest_site_Å": 3.2, "work_function_eV": 3.69, "dipole_e_Å": 1.26}, "binding": {"doubts": ["Some of these results are doubtful; see the notes after them."], "value": {"quantity": "adsorption energy of the whole precursor, which is negative where it binds", "eV": {"r²SCAN+rVV10": -0.74, "optB88-vdW": -0.91, "rev-vdW-DF2": -0.6}, "agreement": "The slab's 3 methods with dispersion agree on the sign, and span 0.31 eV, or 42% of r²SCAN+rVV10's value."}, "held_by": "no bond or hydrogen bond, going by distances", "shortest_distances_Å": {"its Hf to an inhibitor's H": 3.07}, "height_of_its_Hf_above_the_undisturbed_layer's_highest_heavy_atom_Å": -1.6, "bader_charge_of_the_bound_molecule_e": -0.02, "notes_on_the_results": {"doubts": ["The whole precursor also has a lower state between the inhibitors. In r²SCAN+rVV10 it lies at -1.61 eV from the gas, and a held structure on that way in at -0.27. The rates don't wait in it, and so may be too high where it's cool."]}}, "reactions": [{"sort": "scission of its Hf–Cl bond", "equation": "HfCl₄ → HfCl₃* + Cl*"}], "not_searched": ["No attack on the inhibitor was searched, since none of the usual sorts suits it and this precursor."], "rates": {"celsius": [150, 250, 350], "gas_pressure_Pa": 10, "log10_collisions_with_a_site_per_second": [4.2, 4.1, 4.1], "the_whole_molecule": {"vibrations": "estimated", "entropy_of_adsorption_J_per_mol_K_at_250_C_and_1_bar": -164, "desorption": {"log10_prefactor_per_second_at_250_C": 16.5, "arrhenius_activation_energy_eV_at_250_C": {"r²SCAN+rVV10": 0.62, "rev-vdW-DF2": 0.48, "optB88-vdW": 0.79}, "log10_rate_constant_per_second": {"r²SCAN+rVV10": [9.0, 10.5, 11.4], "rev-vdW-DF2": [10.7, 11.8, 12.6], "optB88-vdW": [7.0, 8.8, 10.1], "spread": [3.7, 3.0, 2.5]}}, "log10_share_of_sites_taken_if_it_did_not_react": {"r²SCAN+rVV10": [-4.9, -6.4, -7.4], "rev-vdW-DF2": [-6.5, -7.7, -8.5], "optB88-vdW": [-2.9, -4.7, -6.0], "spread": [3.6, 3.0, 2.5]}}, "reactions": [{"equation": "HfCl₄ → HfCl₃* + Cl*"}]}}, "run_times": ["annealing of the layer with the learned potential PET-MAD and D3(BJ), 2 runs (202 to 219 atoms): 608 to 1,012 s each on 16 vCPUs (AMD EPYC, Intel Xeon).", "search for the precursor's poses on the layer with the learned potential PET-MAD and D3(BJ), 2 runs (207 to 224 atoms): 1,066 to 1,076 s each on 16 vCPUs (AMD EPYC).", "search for the precursor's reaction in the layer with the learned potential PET-MAD and D3(BJ), 2 runs (207 to 224 atoms): 5,492 to 5,756 s each on 16 vCPUs (AMD EPYC).", "r²SCAN+rVV10 relaxation of a molecule in the DFT code, with the learned potential PET-MAD choosing the steps (5 atoms): 25 s on 8 vCPUs (AMD EPYC).", "r²SCAN+rVV10 single point of a molecule in the DFT code, with a search for lower electronic states (5 atoms): 30 s on 8 vCPUs (AMD EPYC).", "r²SCAN+rVV10 relaxation, with the learned potential PET-MAD choosing the steps, 12 runs (202 to 224 atoms): 149 to 1,155 s each on 16 vCPUs (AMD EPYC, Intel Xeon).", "anneals by molecular dynamics, and relaxations with a learned potential, and not DFT, 6 runs (207 to 224 atoms): 172 to 210 s each on one shared H100.", "r²SCAN+rVV10 single point, with a search for lower electronic states, 11 runs (202 to 224 atoms): 1,943 to 6,025 s each on 16 vCPUs (AMD EPYC, Intel Xeon).", "r²SCAN+rVV10 search for a saddle in the DFT code, with the learned potential PET-MAD choosing the steps, 4 runs (207 to 224 atoms): 411 to 781 s each on 16 vCPUs (AMD EPYC, Intel Xeon).", "r²SCAN+rVV10 held relaxation, with the learned potential PET-MAD choosing the steps, 2 runs (207 to 224 atoms): 774 to 1,065 s each on 16 vCPUs (Intel Xeon).", "rev-vdW-DF2 single point, with a search for lower electronic states, 11 runs (202 to 224 atoms): 908 to 4,513 s each on 16 vCPUs (AMD EPYC, Intel Xeon).", "optB88-vdW single point, with a search for lower electronic states, 11 runs (202 to 224 atoms): 930 to 2,855 s each on 16 vCPUs (AMD EPYC, Intel Xeon).", "rev-vdW-DF2 single point of a molecule in the DFT code, with a search for lower electronic states (5 atoms): 24 s on 8 vCPUs (AMD EPYC).", "optB88-vdW single point of a molecule in the DFT code, with a search for lower electronic states (5 atoms): 24 s on 8 vCPUs (AMD EPYC)."]}